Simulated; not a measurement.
{"title": "Selective deposition: Mo(C₆H₆)₂ [bis(benzene)molybdenum] on a layer of the inhibitor SiMe₃(NMe₂) [(dimethylamino)trimethylsilane] on amorphous SiO₂ with 4.1 OH per nm²", "layer": {"each_molecule_binds_by": "SiMe₃(NMe₂) + H* → SiC₃H₉* + C₂H₇N", "molecules_in_the_full_cell": 4, "molecules_per_nm2": 2.8, "note": "The layer is taken as given here, whether or not it would form and last at a process's temperature."}, "notation": "A star marks what is bound to the surface, and an inhibitor's group is written as its formula in square brackets.", "series": [{"series": "Selective deposition: Mo(C₆H₆)₂ [bis(benzene)molybdenum] on a layer of SiMe₃(NMe₂) [(dimethylamino)trimethylsilane] on each surface", "what_changes": "the surface"}, {"series": "Selective deposition: each precursor on a layer of SiMe₃(NMe₂) [(dimethylamino)trimethylsilane] on amorphous SiO₂ with 4.1 OH per nm²", "what_changes": "the precursor"}, {"series": "Selective deposition: Mo(C₆H₆)₂ [bis(benzene)molybdenum] on a layer of each inhibitor on amorphous SiO₂ with 4.1 OH per nm²", "what_changes": "the inhibitor"}], "method": {"slab": "The slab was cut from a glass that the learned potential PET-MAD-S 1.6 quenched from the melt, and that r²SCAN+rVV10 relaxed to zero stress. Its lower part is held, and the cut bonds there are capped with H or OH. That potential chose which silanols to condense, and annealed the top, and r²SCAN+rVV10 then chose among several forms. Learned potentials proposed the layer's packing. For this record DFT relaxed all but the 34 held atoms of the slab's 149 (Si₃₃C₁₂H₄₄O₆₀), in a periodic cell of 12.05 by 12.04 Å at 91° (1.45 nm²) that is 30 Å high. Those atoms and that height are the full layer's.", "dft": "Plane-wave PAW DFT, with a cutoff of 540 eV (around which the plane waves fade out), the Γ point alone, Gaussian smearing of 0.01 eV and a dipole correction. Each gas is one molecule in a box, at the same cutoff. Structures were converged on r²SCAN+rVV10's own forces, to 0.05 eV/Å, or at worst 0.1, unless a doubt says otherwise, by our optimiser, in which a learned potential only chooses the next point. Each energy is then a single point with a search for lower electronic states, magnetic ones included. The values in HSE06-D3(BJ), optB88-vdW, rev-vdW-DF2 and ωB97M-V are such single points on r²SCAN+rVV10's structures, and not those methods' own minima or saddles.", "search": "The structures were proposed by the potential PET-MAD (PET-MAD-S 1.6, learned from r²SCAN without spin), with D3(BJ) added. For binding, the whole precursor was dropped on the layer from up to 32 starts, and the lowest were briefly annealed with the layer. A reaction's own start counts as bound too, unless the potential's way in to it has a hump that would hinder it. A lower start behind such a hump is noted, or listed as a reaction if it binds by over 1.8 eV. Each search's energies count from the lowest, in DFT, of a few forms of the layer alone, among them any lower one that it had itself made. These reactions were searched, unless a note says otherwise: the sort that is fastest on the clean face and up to two others, at the roomiest places that the layer leaves, and the likeliest of a few sorts of attack on the inhibitor. For each, the precursor was lowered into the layer from up to 32 starts, held with its bonds half made, and annealed. The lowest structures were climbed to saddles, or scanned along those bonds. Where the top was low, the precursor was also drawn back out by stages, to look for a higher point on its way in. DFT then converged the best path's top and its products, but didn't follow the path between them. A saddle has a negative curvature in DFT along the reacting bonds, and may have soft unstable motions besides. Where none was reached, the top is a structure that springs held, without the springs' energy, which can lie above or below the true saddle. Where the way in has a top too, the values are for the one whose free energy at 500 K is estimated to be higher, and each rate takes whichever is higher by its own method and temperature. A second learned potential also annealed some of the best structures, and its structure is used where DFT found that clearly lower. A lower pose or path, or another reaction altogether, may exist.", "states": "All of these are r²SCAN+rVV10's, unless a key names another method. An atom's number is its place in the cell, and a bonded neighbour is any atom within about 1.3 times the sum of the covalent radii, which at a saddle can be a mere contact. Energies count from the surface before the step, with any arriving gas far away. A slab's gap and edges are those of the whole thin slab at its k-points, surface states and underside included, so they aren't the material's own. The dipole is the whole cell's, and is positive where its positive end is on top. The room above a site is the mean distance to the inhibitors' nearest heavy atom from points 1.5, 3 and 4.5 Å above it, each counted up to 6 Å. Positions are those of the precursor and the atoms that hold it, with the vacuum along +z.", "rates": "Rates are by transition-state theory, from each named method's energies on r²SCAN+rVV10's structures, with a value for each temperature. The spread is the range of the methods' logarithms. rev-vdW-DF2 and optB88-vdW are close kin, so their agreement shows little. Gases are ideal, with their translation, rigid rotation, symmetry number and spin. Estimated vibrations come from a rule of ours, which turns a gas's rigid motions into soft vibrations and is fitted to calculated ones, so their prefactors are only typical ones. On 919 calculated states, most of them outside that fit, it misses the free energy's thermal part by 12% on average (about 13-fold in a rate at 280 °C), and by far more with bulky ligands, so it's shifted to match a like calculated state where there is one. For a bulky precursor that is bonded or reacting on an insulator's layer, that shift instead comes from fits of ours to how tightly its structure is held, made on about 4,000 calculated states. With each face left out in turn, they miss those states' thermal part by 5% on average (about threefold in a rate at 250 °C). They're less sure in the most crowded states, and at a top that is no saddle. Every site is taken to cover 0.2 nm², to match the calculated one, to ignore its neighbours and to trap each molecule that strikes it while it's empty. Desorption follows from that by detailed balance. “At once” marks a constant over kT/h, about 10¹³ s⁻¹, where this theory fails and no spread is given. A reaction's rate is how fast an unreacted site is converted for good, if that were its only reaction. A product can fall back until its by-product leaves, or until a further step uses it up, which is assumed to take a second. Only the time that a site spends unreacted is counted, so a rate can exceed that step's. The rate includes the wait for a molecule, so it can't exceed the collisions, and methods that all reach that limit may still differ on the barrier. Tunnelling, other conformers and a weakly bound molecule's free gliding are left out, so the spread isn't the whole error. These are single steps on an ideal face, and not rates of growth."}, "known_errors": ["This method's transition states missed our check against measurements: r²SCAN+rVV10 put 18 of 19, mostly of small molecules on silicon and metals, lower against the gas than experiments do, and was off by 0.38 eV on average (76% of their mean size, or 3.7 decades in a rate at 250 °C), and rev-vdW-DF2 by 0.30 eV (59%). A second check judged r²SCAN+rVV10's mean errors by pass marks that we fixed beforehand. Its measurements are mostly of small molecules, and its desorptions mostly of weakly bound ones, near 200 K. The 55 free-energy barriers to desorption from metals were 22% off, mostly too high, which passes, but is no better than guessing one value for all (rev-vdW-DF2 was 30% off, mostly too low, and misses). Without Au and Ag r²SCAN+rVV10's error is 32%, which would miss. The 31 on bare oxides and graphite were 18% off, which passes (rev-vdW-DF2 was 29% off, and misses). The 20 prefactors of desorption were 1.5 decades off, mostly too high, which only just passes, but is no better than guessing one value for all. The 16 free-energy barriers to a first reaction on metals were 26% off, mostly too low, which misses (rev-vdW-DF2 was 26% off, mostly too low, and misses). The 14 free-energy barriers to a layer's decomposition on metals were 51% off, mostly too high, which misses, and is no better than guessing one value for all (rev-vdW-DF2 was 50% off, and misses). The worst was four times too high, in a perfect layer that left its fragments no free site, and 3 more layers gave no value. The 10 chances that a precursor reacts at a collision were 4.2 decades off, too high in 8, which misses, and is no better than guessing one value for all (rev-vdW-DF2 was 4.0 decades off, too high in 8, and misses). About half of those references are our estimates from the dose that saturates a face, whereas the calculation is for its best site. The 12 chances that H₂ or CH₄ reacts at a collision with a metal were 1.6 decades off, too high in 12, which passes (rev-vdW-DF2 was 1.0 decades off, too high in 10, and passes). The 43 full layers' densities were 27% off, which misses. On metals the outcome was right for 42 of 43 molecules that react on heating, and 18 of 27 that leave whole, which misses. Another 5 of its slowest cases hadn't ended. No rate was checked for a precursor of Mo, Ru or Hf, on a native oxide, or for any precursor on a layer.", "The layer is one packing in a small periodic cell, on an ideal slab, and a missing molecule repeats in every cell. A real layer has a range of gaps, and boundaries and dirt, and can spread aside to make room. A co-reactant can also change it, as by hydrolysing a silane's remaining ligands. So these numbers don't say whether a real film grows. No barrier in a layer has been checked against a measurement.", "Forty cases on layers were searched again, from another seed and with twice the effort. In r²SCAN+rVV10, 76 bound states moved by 0.06 eV on average (5% of the binding), and three were lower by 0.2 to 0.9 eV. 126 reactions' tops moved by 0.15 eV (13% of their mean distance from the gas's level): 12 were lower by 0.2 to 1.3 eV, and 14 higher by 0.2 to 1.0. So the fastest rate at 250 °C moved over a hundredfold on 17 of 75 faces. Both searches share their potentials and their rules for sites, and can miss the same path.", "Outside the rates, energies are electronic ones, extrapolated to no smearing, with no zero-point, thermal or entropy terms and no spin–orbit coupling. They hold for this slab and coverage, and the slab's size wasn't varied for this case.", "These are calculated steps on ideal slabs, and no forecast of whether or where a film grows, even where the methods agree. A rule that we built on such steps called 22 of 50 published cases of selective deposition rightly (44%), where always saying “no selectivity” gets 25.", "The SiO₂ slab isn't in its lowest form. The values here count from the slab as it was prepared, unless they say otherwise."], "doubts": ["This is one patch of 1.5 nm² of one glass, whose sites differ from each other and from other patches'. It has strained small rings, and hollows about 5 Å deep."], "on_the_full_layer": {"doubts": ["Some of these results are doubtful; see the notes after them."], "the_layer_alone": {"room_above_the_roomiest_site_Å": 3.2, "gap_eV": {"r²SCAN+rVV10": 5.7, "HSE06-D3(BJ)": 6.59}, "band_edges_from_the_vacuum_eV": {"r²SCAN+rVV10": {"highest_filled": -6.93, "lowest_empty": -1.22}, "HSE06-D3(BJ)": {"highest_filled": -7.57, "lowest_empty": -0.97}}, "dipole_e_Å": 0.06}, "binding": {"value": {"quantity": "adsorption energy of the whole precursor, which is negative where it binds", "eV": {"r²SCAN+rVV10": -0.6, "HSE06-D3(BJ)": -0.65, "optB88-vdW": -0.81, "rev-vdW-DF2": -0.52, "ωB97M-V": -0.72}, "agreement": "The slab's 5 methods with dispersion agree on the sign, and span 0.29 eV, or 48% of r²SCAN+rVV10's value."}, "held_by": "no bond or hydrogen bond, going by distances", "shortest_distances_Å": {"its H to the face's O": 2.49}, "height_of_its_Mo_above_the_undisturbed_layer's_highest_heavy_atom_Å": 1.8, "bader_charge_of_the_bound_molecule_e": 0.01}, "reactions": [{"sort": "addition of the face's O–H to its C₆H₆ ligand and its Mo", "equation": "O–H* + Mo(C₆H₆)₂ → O–Mo(C₆H₆)(C₆H₆·H)*", "outcome": "DFT converged a saddle, which in the learned potential leads from the whole precursor to the products. On the way in between the inhibitors, the potential found no hump that lay above both its own top of the reaction and a level 1.1 eV under the gas.", "values": [{"quantity": "energy of the saddle, from the layer and the gas apart", "eV": {"r²SCAN+rVV10": 2.79, "HSE06-D3(BJ)": 3.01, "optB88-vdW": 2.56, "rev-vdW-DF2": 2.95, "ωB97M-V": 2.93}, "agreement": "The slab's 5 methods with dispersion agree on the sign, and span 0.45 eV, or 16% of r²SCAN+rVV10's value."}, {"quantity": "barrier, from the bound precursor to the saddle", "eV": {"r²SCAN+rVV10": 3.39, "HSE06-D3(BJ)": 3.66, "optB88-vdW": 3.38, "rev-vdW-DF2": 3.47, "ωB97M-V": 3.65}, "agreement": "The slab's 5 methods with dispersion span 0.28 eV, or 8% of r²SCAN+rVV10's value."}, {"quantity": "that top less the same reaction's on the clean face, each from its own reactants apart, in its own cell and at its own best site, which needn't be the same one", "eV": {"r²SCAN+rVV10": 2.79, "HSE06-D3(BJ)": 2.86, "optB88-vdW": 2.98, "rev-vdW-DF2": 2.94, "ωB97M-V": 2.86}, "agreement": "The slab's 5 methods with dispersion agree on the sign, and span 0.19 eV, or 7% of r²SCAN+rVV10's value."}, {"quantity": "reaction energy with all the products on the surface, from the layer and the gas apart", "eV": {"r²SCAN+rVV10": 1.62, "HSE06-D3(BJ)": 1.89, "optB88-vdW": 1.27, "rev-vdW-DF2": 1.79, "ωB97M-V": 1.73}, "agreement": "The slab's 5 methods with dispersion agree on the sign, and span 0.62 eV, or 38% of r²SCAN+rVV10's value."}], "states": [{"state": "the reaction's top", "energy_eV": 2.79, "lengths_Å": {"H95–C151": 1.46, "Mo150–O94": 2.34, "O94–H95": 1.41, "Mo150–C151": 2.15}, "height_of_its_Mo_above_the_undisturbed_layer's_highest_heavy_atom_Å": -0.2, "bonded_neighbours_Å": {"O94": "Si72 1.59, Mo150 2.34", "H95": "Mo150 1.84", "Mo150": "H95 1.84, 9 C at 2.15 to 2.62, O94 2.34", "C151": "H157 1.09, C156 1.46, C152 1.46, Mo150 2.15"}, "bader_charges_e": {"O94": -1.49, "H95": 0.29, "Mo150": 1.28, "C151": -0.2}, "gap_eV": {"r²SCAN+rVV10": 1.94, "HSE06-D3(BJ)": 2.73}, "dipole_e_Å": 0.17}, {"state": "the products on the surface", "energy_eV": 1.62, "lengths_Å": {"H95–C151": 1.08, "Mo150–O94": 1.95, "O94–H95": 4.46, "Mo150–C151": 2.82}, "height_of_its_Mo_above_the_undisturbed_layer's_highest_heavy_atom_Å": -0.9, "bonded_neighbours_Å": {"O94": "Si72 1.61, Mo150 1.95", "H95": "C151 1.08", "Mo150": "O94 1.95, C156 2.17, C155 2.19, C164 2.24, C165 2.25, C152 2.26, C154 2.31, C153 2.32", "C151": "H95 1.08, H157 1.10, C156 1.51, C152 1.51"}, "bader_charges_e": {"O94": -1.46, "H95": -0.01, "Mo150": 1.59, "C151": 0.09}, "gap_eV": {"r²SCAN+rVV10": 1.31, "HSE06-D3(BJ)": 2.26}, "dipole_e_Å": -0.08}], "positions_Å": {"the reaction's top": "Si72 8.28 6.47 14.91; O94 7.77 5.49 16.05; H95 8.30 4.41 16.78; Mo150 8.07 5.30 18.37; C151 8.82 3.40 17.70; C152 7.65 3.19 18.55; C153 7.60 3.72 19.86; C154 8.68 4.45 20.38; C155 9.83 4.68 19.58; C156 9.93 4.16 18.26; H157 8.99 2.78 16.83; H158 6.80 2.68 18.12; H159 6.68 3.63 20.43; H160 8.57 4.95 21.33; H161 10.60 5.33 19.96; H162 10.77 4.38 17.63; C163 7.88 7.54 19.52; C164 7.06 7.20 18.40; C165 5.81 6.58 18.69; C166 5.34 6.48 19.99; C167 6.10 6.94 21.07; C168 7.37 7.45 20.82; H169 8.82 8.07 19.36; H170 7.25 7.62 17.41; H171 5.15 6.32 17.87; H172 4.35 6.06 20.17; H173 5.71 6.90 22.08; H174 7.98 7.79 21.65"}}], "not_searched": ["No attack on the inhibitor was searched, since none of the usual sorts suits it and this precursor.", "The clean face's reaction Mo(C₆H₆)₂ → Mo(C₆H₆)* + C₆H₆ wasn't searched here."], "rates": {"celsius": [150, 250, 350], "gas_pressure_Pa": 10, "log10_collisions_with_a_site_per_second": [4.2, 4.2, 4.1], "the_whole_molecule": {"vibrations": "estimated", "entropy_of_adsorption_J_per_mol_K_at_250_C_and_1_bar": -163, "desorption": {"log10_prefactor_per_second_at_250_C": 16.4, "arrhenius_activation_energy_eV_at_250_C": {"r²SCAN+rVV10": 0.49, "rev-vdW-DF2": 0.4, "optB88-vdW": 0.7, "HSE06-D3(BJ)": 0.53, "ωB97M-V": 0.61}, "log10_rate_constant_per_second": {"r²SCAN+rVV10": [10.6, 11.7, 12.5], "rev-vdW-DF2": [11.6, 12.5, "at once"], "optB88-vdW": [8.1, 9.7, 10.8], "HSE06-D3(BJ)": [10.1, 11.3, 12.1], "ωB97M-V": [9.2, 10.6, 11.5], "spread": [3.5, 2.8, null]}}, "log10_share_of_sites_taken_if_it_did_not_react": {"r²SCAN+rVV10": [-6.4, -7.6, -8.3], "rev-vdW-DF2": [-7.4, -8.4, -9.0], "optB88-vdW": [-3.9, -5.5, -6.6], "HSE06-D3(BJ)": [-5.8, -7.1, -8.0], "ωB97M-V": [-5.0, -6.4, -7.4], "spread": [3.5, 2.9, 2.4]}}, "reactions": [{"equation": "O–H* + Mo(C₆H₆)₂ → O–Mo(C₆H₆)(C₆H₆·H)*", "note": "By r²SCAN+rVV10 at 150 °C its product mostly falls back, so its rate rests on the assumed further step, and would be higher if that is quicker.", "vibrations": "estimated", "over_its_transition_state_from_the_bound_molecule": {"log10_prefactor_per_second_at_250_C": 12.3, "arrhenius_activation_energy_eV_at_250_C": {"r²SCAN+rVV10": 3.29, "rev-vdW-DF2": 3.37, "optB88-vdW": 3.28, "HSE06-D3(BJ)": 3.56, "ωB97M-V": 3.55}, "log10_rate_constant_per_second": {"r²SCAN+rVV10": [-26.9, -19.4, -14.3], "rev-vdW-DF2": [-27.8, -20.1, -14.9], "optB88-vdW": [-26.7, -19.3, -14.2], "HSE06-D3(BJ)": [-30.0, -22.0, -16.4], "ωB97M-V": [-30.0, -21.9, -16.4], "spread": [3.3, 2.7, 2.2]}}, "log10_reverse_rate_constant_per_second": {"r²SCAN+rVV10": [1.0, 3.4, 5.0], "rev-vdW-DF2": [1.1, 3.5, 5.1], "optB88-vdW": [-0.5, 2.2, 4.0], "HSE06-D3(BJ)": [1.6, 3.9, 5.4], "ωB97M-V": [0.6, 3.1, 4.7], "spread": [2.1, 1.7, 1.4]}, "log10_rate_of_first_reaching_its_product_per_site_per_second": {"r²SCAN+rVV10": [-33.3, -27.0, -22.7], "rev-vdW-DF2": [-35.2, -28.5, -24.0], "optB88-vdW": [-30.6, -24.8, -20.8], "HSE06-D3(BJ)": [-35.9, -29.1, -24.4], "ωB97M-V": [-35.0, -28.3, -23.8], "spread": [5.3, 4.3, 3.6]}, "log10_rate_per_site_per_second": {"r²SCAN+rVV10": [-34.3, -30.4, -27.7], "rev-vdW-DF2": [-36.3, -32.0, -29.0], "optB88-vdW": [-30.7, -27.0, -24.8], "HSE06-D3(BJ)": [-37.5, -33.0, -29.8], "ωB97M-V": [-35.7, -31.4, -28.5], "spread": [6.8, 6.0, 5.0]}}]}, "notes_on_the_results": {"doubts": ["The relaxation of the free precursor ran out of steps, with a largest force of 0.04 eV/Å."]}}, "on_the_layer_with_one_molecule_missing": {"doubts": ["Some of these results are doubtful; see the notes after them."], "the_layer_alone": {"room_above_the_roomiest_site_Å": 4.3, "gap_eV": {"r²SCAN+rVV10": 5.64, "HSE06-D3(BJ)": 6.53}, "band_edges_from_the_vacuum_eV": {"r²SCAN+rVV10": {"highest_filled": -7.07, "lowest_empty": -1.43}, "HSE06-D3(BJ)": {"highest_filled": -7.71, "lowest_empty": -1.18}}, "dipole_e_Å": -0.1}, "binding": {"value": {"quantity": "adsorption energy of the whole precursor, which is negative where it binds", "eV": {"r²SCAN+rVV10": -0.71, "HSE06-D3(BJ)": -0.79, "optB88-vdW": -0.94, "rev-vdW-DF2": -0.64, "ωB97M-V": -0.8}, "agreement": "The slab's 5 methods with dispersion agree on the sign, and span 0.30 eV, or 42% of r²SCAN+rVV10's value."}, "held_by": "no bond or hydrogen bond, going by distances", "shortest_distances_Å": {"its C to an inhibitor's H": 2.67}, "height_of_its_Mo_above_the_undisturbed_layer's_highest_heavy_atom_Å": 1.2, "bader_charge_of_the_bound_molecule_e": 0.01}, "reactions": [{"sort": "addition of the face's O–H to its C₆H₆ ligand and its Mo", "equation": "O–H* + Mo(C₆H₆)₂ → O–Mo(C₆H₆)(C₆H₆·H)*", "outcome": "DFT converged a saddle, which in the learned potential leads from the whole precursor to the products. On the way in between the inhibitors, the potential found no hump that lay above both its own top of the reaction and a level 1.1 eV under the gas.", "values": [{"quantity": "energy of the saddle, from the layer and the gas apart", "eV": {"r²SCAN+rVV10": 1.48, "HSE06-D3(BJ)": 1.59, "optB88-vdW": 1.17, "rev-vdW-DF2": 1.58, "ωB97M-V": 1.8}, "agreement": "The slab's 5 methods with dispersion agree on the sign, and span 0.63 eV, or 43% of r²SCAN+rVV10's value."}, {"quantity": "barrier, from the bound precursor to the saddle", "eV": {"r²SCAN+rVV10": 2.19, "HSE06-D3(BJ)": 2.38, "optB88-vdW": 2.1, "rev-vdW-DF2": 2.21, "ωB97M-V": 2.6}, "agreement": "The slab's 5 methods with dispersion span 0.50 eV, or 23% of r²SCAN+rVV10's value."}, {"quantity": "that top less the same reaction's on the clean face, each from its own reactants apart, in its own cell and at its own best site, which needn't be the same one", "eV": {"r²SCAN+rVV10": 1.47, "HSE06-D3(BJ)": 1.45, "optB88-vdW": 1.58, "rev-vdW-DF2": 1.56, "ωB97M-V": 1.72}, "agreement": "The slab's 5 methods with dispersion agree on the sign, and span 0.27 eV, or 18% of r²SCAN+rVV10's value."}, {"quantity": "reaction energy with all the products on the surface, from the layer and the gas apart", "eV": {"r²SCAN+rVV10": 0.01, "HSE06-D3(BJ)": 0.2, "optB88-vdW": -0.26, "rev-vdW-DF2": 0.16, "ωB97M-V": -0.03}, "agreement": "The slab's 5 methods with dispersion disagree on the sign, and span 0.46 eV."}], "states": [{"state": "the reaction's top", "energy_eV": 1.48, "lengths_Å": {"H98–C139": 1.44, "Mo138–O97": 2.22, "O97–H98": 1.27, "Mo138–C139": 2.34}, "height_of_its_Mo_above_the_undisturbed_layer's_highest_heavy_atom_Å": 0.1, "bonded_neighbours_Å": {"O97": "Si79 1.61, Mo138 2.22", "H98": "Mo138 1.90", "Mo138": "H98 1.90, 8 C at 2.18 to 2.34, O97 2.22", "C139": "H145 1.10, C144 1.47, C140 1.48, Mo138 2.34"}, "bader_charges_e": {"O97": -1.47, "H98": 0.36, "Mo138": 1.29, "C139": -0.28}, "gap_eV": {"r²SCAN+rVV10": 2.12, "HSE06-D3(BJ)": 3.0}, "dipole_e_Å": 0.03}, {"state": "the products on the surface", "energy_eV": 0.01, "lengths_Å": {"H98–C139": 1.09, "Mo138–O97": 2.15, "O97–H98": 2.55, "Mo138–C139": 2.93}, "height_of_its_Mo_above_the_undisturbed_layer's_highest_heavy_atom_Å": 0.3, "bonded_neighbours_Å": {"O97": "Si79 1.57, Mo138 2.15", "H98": "C139 1.09", "Mo138": "O97 2.15, 11 C at 2.24 to 2.44", "C139": "H98 1.09, H145 1.10, C144 1.50, C140 1.50"}, "bader_charges_e": {"O97": -1.52, "H98": 0.02, "Mo138": 1.42, "C139": 0.1}, "gap_eV": {"r²SCAN+rVV10": 2.34, "HSE06-D3(BJ)": 3.13}, "dipole_e_Å": 0.56}], "positions_Å": {"the reaction's top": "Si79 11.29 6.53 14.97; O97 11.59 5.40 16.07; H98 12.67 5.39 16.73; Mo138 11.59 5.55 18.28; C139 13.81 5.28 17.60; C140 13.68 5.42 19.07; C141 14.20 6.61 19.67; C142 14.79 7.60 18.95; C143 15.00 7.44 17.55; C144 14.58 6.32 16.91; H145 13.98 4.26 17.24; H146 13.70 4.51 19.66; H147 14.14 6.70 20.75; H148 15.15 8.49 19.44; H149 15.54 8.20 17.00; H150 14.80 6.18 15.86; C151 9.34 5.75 18.44; C152 9.78 4.49 18.89; C153 10.74 4.43 19.97; C154 11.22 5.63 20.53; C155 10.96 6.88 19.91; C156 10.00 6.94 18.85; H157 8.70 5.79 17.57; H158 9.39 3.58 18.46; H159 11.06 3.47 20.36; H160 11.99 5.57 21.29; H161 11.46 7.78 20.24; H162 9.75 7.88 18.40"}}], "not_searched": ["No attack on the inhibitor was searched, since none of the usual sorts suits it and this precursor.", "The clean face's reaction Mo(C₆H₆)₂ → Mo(C₆H₆)* + C₆H₆ wasn't searched here."], "rates": {"celsius": [150, 250, 350], "gas_pressure_Pa": 10, "log10_collisions_with_a_site_per_second": [4.2, 4.2, 4.1], "the_whole_molecule": {"vibrations": "estimated", "entropy_of_adsorption_J_per_mol_K_at_250_C_and_1_bar": -163, "desorption": {"log10_prefactor_per_second_at_250_C": 16.4, "arrhenius_activation_energy_eV_at_250_C": {"r²SCAN+rVV10": 0.6, "rev-vdW-DF2": 0.53, "optB88-vdW": 0.82, "HSE06-D3(BJ)": 0.68, "ωB97M-V": 0.69}, "log10_rate_constant_per_second": {"r²SCAN+rVV10": [9.3, 10.7, 11.6], "rev-vdW-DF2": [10.1, 11.4, 12.2], "optB88-vdW": [6.6, 8.5, 9.8], "HSE06-D3(BJ)": [8.3, 9.9, 10.9], "ωB97M-V": [8.2, 9.8, 10.9], "spread": [3.5, 2.9, 2.4]}}, "log10_share_of_sites_taken_if_it_did_not_react": {"r²SCAN+rVV10": [-5.1, -6.5, -7.5], "rev-vdW-DF2": [-5.9, -7.2, -8.0], "optB88-vdW": [-2.4, -4.4, -5.6], "HSE06-D3(BJ)": [-4.1, -5.7, -6.8], "ωB97M-V": [-4.0, -5.6, -6.7], "spread": [3.5, 2.8, 2.4]}}, "reactions": [{"equation": "O–H* + Mo(C₆H₆)₂ → O–Mo(C₆H₆)(C₆H₆·H)*", "note": "By r²SCAN+rVV10 at 250 °C its product mostly falls back, so its rate rests on the assumed further step, and would be higher if that is quicker.", "vibrations": "estimated", "over_its_transition_state_from_the_bound_molecule": {"log10_prefactor_per_second_at_250_C": 12.5, "arrhenius_activation_energy_eV_at_250_C": {"r²SCAN+rVV10": 2.09, "rev-vdW-DF2": 2.11, "optB88-vdW": 2.0, "HSE06-D3(BJ)": 2.28, "ωB97M-V": 2.5}, "log10_rate_constant_per_second": {"r²SCAN+rVV10": [-12.3, -7.6, -4.3], "rev-vdW-DF2": [-12.7, -7.9, -4.6], "optB88-vdW": [-11.3, -6.8, -3.7], "HSE06-D3(BJ)": [-14.7, -9.5, -5.9], "ωB97M-V": [-17.2, -11.6, -7.7], "spread": [5.9, 4.8, 4.0]}}, "log10_reverse_rate_constant_per_second": {"r²SCAN+rVV10": [-1.1, 1.9, 4.0], "rev-vdW-DF2": [-0.5, 2.4, 4.4], "optB88-vdW": [-0.7, 2.3, 4.3], "HSE06-D3(BJ)": [-0.2, 2.6, 4.6], "ωB97M-V": [-5.4, -1.6, 1.0], "spread": [5.2, 4.2, 3.6]}, "log10_rate_of_first_reaching_its_product_per_site_per_second": {"r²SCAN+rVV10": [-17.4, -14.1, -11.8], "rev-vdW-DF2": [-18.6, -15.1, -12.6], "optB88-vdW": [-13.7, -11.1, -9.3], "HSE06-D3(BJ)": [-18.8, -15.2, -12.8], "ωB97M-V": [-21.3, -17.2, -14.4], "spread": [7.6, 6.1, 5.1]}, "log10_rate_per_site_per_second": {"r²SCAN+rVV10": [-17.4, -16.0, -15.8], "rev-vdW-DF2": [-18.7, -17.5, -17.0], "optB88-vdW": [-13.8, -13.4, -13.6], "HSE06-D3(BJ)": [-19.0, -17.9, -17.3], "ωB97M-V": [-21.3, -17.2, -15.5], "spread": [7.5, 4.5, 3.7]}}]}, "notes_on_the_results": {"doubts": ["The relaxation of the free precursor ran out of steps, with a largest force of 0.04 eV/Å."]}}, "run_times": ["annealing of the layer with the learned potential PET-MAD and D3(BJ), 2 runs (137 to 149 atoms): 374 to 556 s each on 16 vCPUs (AMD EPYC).", "search for the precursor's poses on the layer with the learned potential PET-MAD and D3(BJ), 2 runs (162 to 174 atoms): 780 to 1,639 s each on 16 vCPUs (AMD EPYC).", "search for the precursor's reaction in the layer with the learned potential PET-MAD and D3(BJ), 2 runs (162 to 174 atoms): 2,781 to 4,186 s each on 16 vCPUs (AMD EPYC).", "r²SCAN+rVV10 relaxation of a molecule in the DFT code, with the learned potential PET-MAD choosing the steps, 2 runs (25 atoms): 300 to 354 s each on 8 vCPUs (AMD EPYC).", "r²SCAN+rVV10 single point of a molecule in the DFT code, with a search for lower electronic states (25 atoms): 70 s on 8 vCPUs (AMD EPYC).", "r²SCAN+rVV10 relaxation, with the learned potential PET-MAD choosing the steps, 15 runs (137 to 174 atoms): 31 to 393 s each on 16 vCPUs (AMD EPYC, Intel Xeon).", "anneals by molecular dynamics, and relaxations with a learned potential, and not DFT, 5 runs (162 to 174 atoms): 73 to 213 s each on one shared H100.", "r²SCAN+rVV10 single point, with a search for lower electronic states, 8 runs (137 to 174 atoms): 85 to 371 s each on 16 vCPUs (AMD EPYC, Intel Xeon).", "r²SCAN+rVV10 search for a saddle in the DFT code, with the learned potential PET-MAD choosing the steps, 3 runs (162 to 174 atoms): 176 to 218 s each on 16 vCPUs (AMD EPYC).", "rev-vdW-DF2 single point, with a search for lower electronic states, 2 runs (137 to 149 atoms): 55 to 59 s each on 16 vCPUs (AMD EPYC).", "optB88-vdW single point, with a search for lower electronic states, 2 runs (137 to 149 atoms): 60 to 127 s each on 16 vCPUs (Intel Xeon).", "HSE06-D3(BJ) single point, with a search for lower electronic states (149 atoms): 14 s on one H200.", "ωB97M-V single point, with a search for lower electronic states (149 atoms): 26 s on one H200.", "rev-vdW-DF2 single point of a molecule in the DFT code, with a search for lower electronic states (25 atoms): 34 s on 8 vCPUs (Intel Xeon).", "optB88-vdW single point of a molecule in the DFT code, with a search for lower electronic states (25 atoms): 50 s on 8 vCPUs (AMD EPYC).", "HSE06-D3(BJ) single point of a molecule in the DFT code, with a search for lower electronic states (25 atoms): 10 s on one H200.", "ωB97M-V single point of a molecule in the DFT code, with a search for lower electronic states (25 atoms): 18 s on one H200.", "rev-vdW-DF2 single points on 3 structures in the DFT code, with a search for lower electronic states, 2 runs (162 to 174 atoms): 147 to 476 s each on 16 vCPUs (AMD EPYC, Intel Xeon).", "optB88-vdW single points on 3 structures in the DFT code, with a search for lower electronic states, 2 runs (162 to 174 atoms): 318 to 464 s each on 16 vCPUs (Intel Xeon).", "HSE06-D3(BJ) single points on 3 structures in the DFT code, with a search for lower electronic states (174 atoms): 52 s on one H100.", "ωB97M-V single points on 3 structures in the DFT code, with a search for lower electronic states (174 atoms): 116 s on one H100.", "HSE06-D3(BJ) single point, with a search for lower electronic states (137 atoms): 19 s on one H100.", "ωB97M-V single point, with a search for lower electronic states (137 atoms): 30 s on one H100.", "HSE06-D3(BJ) single points on 3 structures in the DFT code, with a search for lower electronic states (162 atoms): 1,335 s on 16 vCPUs (Intel Xeon).", "a run of the DFT code that needed more memory (162 atoms): 2,449 s on 16 vCPUs (Intel Xeon).", "ωB97M-V single points on 3 structures in the DFT code, with a search for lower electronic states (162 atoms): 3,325 s on 32 vCPUs (Intel Xeon)."]}